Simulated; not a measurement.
{"formula": "MnTi4(PO4)6", "space_group": "R-3", "property": "dielectric response", "method": {"name": "r²SCAN+U (U = 1.7 eV on Mn and 1.4 eV on Ti) finite displacements for the vibrations and the Born charges, by forces and Berry phases, and HSE06 perturbation theory for the electronic permittivity, at 0 K, in its magnetic order", "program": "dft", "known_error": "In our tests of this method on magnetic insulators in which HSE06 gave a value, most of them with a U, the electronic permittivity was typically 5% from the measured one (12 crystals, whose mean errors reached 10%), and the static one typically 7% (15, many measured at room temperature, whose mean errors reached 21%)."}, "notes": ["Perturbation theory here doesn't take r²SCAN with spin, so the electronic permittivity is HSE06's, on the same structure.", "The indices and the reflectance, at normal incidence, hold well below the gap and above the vibrations, and the polarisability is by Clausius and Mossotti's relation. A single permittivity is a mean over directions, and the single index and the reflectance follow from the mean electronic permittivity. The principal indices are listed lowest first, and the birefringence is their spread.", "Tensors have x along a and y in the plane of a and b, and a Born tensor is that of the atom at its site's listed position, with a row for each direction of the field. An element's sites are numbered in the structure's order.", "The listed frequencies are harmonic, at Γ and transverse, with each degenerate set given once. Stability away from Γ wasn't calculated.", "The remaining notes are on the crystal's structure and ground state.", "In our tests on oxides of divalent Mn or Ni, the gap in r²SCAN with a U was mostly too narrow, by up to 1.8 eV.", "r²SCAN+U can choose the wrong magnetic order, or give one to a crystal that really has none."], "caution": "The crystal's structure or ground state is in some doubt; see the notes after the results.", "values": {"static_permittivity": 12.3, "electronic_permittivity": 3.3, "ionic_permittivity": 8.98, "refractive_index": 1.82, "principal_refractive_indices": [1.804, 1.825, 1.825], "birefringence": 0.021, "reflectance_below_the_gap": 0.084, "electronic_polarisability_Å3_per_formula_unit": 46.3, "static_permittivity_tensor": [[12.8, 0, 0], [0, 12.8, 0], [0, 0, 11.2]], "electronic_permittivity_tensor": [[3.33, 0, 0], [0, 3.33, 0], [0, 0, 3.25]], "born_charges_e": [{"site": "Mn", "mean": 2.57, "tensor": [[2.23, -0.11, 0], [0.11, 2.23, 0], [0, 0, 3.26]]}, {"site": "Ti1", "mean": 5.68, "tensor": [[5.56, -0.21, 0], [0.21, 5.56, 0], [0, 0, 5.91]]}, {"site": "Ti2", "mean": 5.95, "tensor": [[6.21, -0.06, 0], [0.06, 6.21, 0], [0, 0, 5.43]]}, {"site": "P", "mean": 4.68, "tensor": [[4.96, -0.24, 0.15], [-0.54, 4.98, -0.28], [1.16, 0.42, 4.09]]}, {"site": "O1", "mean": -2.25, "tensor": [[-1.55, 0.98, -0.94], [0.85, -2.7, 1.51], [-0.89, 1.36, -2.5]]}, {"site": "O2", "mean": -2.12, "tensor": [[-1.56, 0.69, 0.71], [0.73, -2.39, -1.25], [0.54, -1.21, -2.4]]}, {"site": "O3", "mean": -2.29, "tensor": [[-2.17, 1.27, -0.27], [1.23, -2.72, 0.42], [-0.48, 0.79, -1.99]]}, {"site": "O4", "mean": -2.32, "tensor": [[-1.54, 0.97, 0.31], [1.18, -3.89, -0.96], [0.63, -1.26, -1.52]]}], "infrared_active_frequencies_cm-1": [101, 110, 144, 160, 181, 186, 214, 225, 259, 266, 283, 292, 319, 340, 353, 366, 370, 425, 435, 472, 534, 559, 576, 586, 628, 664, 948, 973, 1000, 1048, 1069, 1082, 1161, 1259], "permittivity_that_each_adds": [0.11, 0.33, 0.02, 0.02, 0.0, 0.38, 0.44, 0.09, 0.65, 0.0, 0.22, 0.32, 1.36, 1.34, 1.97, 0.18, 0.08, 0.04, 0.01, 0.02, 0.01, 0.01, 0.03, 0.04, 0.07, 0.0, 0.51, 0.11, 0.21, 0.23, 0.04, 0.08, 0.04, 0.01], "other_optical_frequencies_cm-1": [71, 75, 148, 153, 169, 184, 199, 206, 244, 257, 269, 288, 311, 348, 363, 378, 435, 439, 440, 449, 533, 555, 597, 599, 646, 686, 951, 974, 1005, 1047, 1067, 1082, 1083, 1217], "highest_polar_longitudinal_frequency_cm-1": 1283}, "structure": {"cell": {"a": 8.574, "c": 21.021}, "sites": [["Mn", "3a", 0, 0, 0], ["Ti", "6c", 0, 0, 0.1468], ["Ti", "6c", 0, 0, 0.3658], ["P", "18f", 0.0063, 0.2906, 0.7469], ["O", "18f", 0.0078, 0.1905, 0.8077], ["O", "18f", 0.0217, 0.1963, 0.6884], ["O", "18f", 0.0202, 0.8373, 0.9202], ["O", "18f", 0.0322, 0.2, 0.4158]], "relaxed_in": "r²SCAN+U (U = 1.7 eV on Mn and 1.4 eV on Ti)", "starting_structure": "a calculated one from the Materials Project"}, "ground_state": {"method": "r²SCAN+U", "program": "dft", "energy_above_hull_meV_per_atom": 0, "magnetic_order": "ferromagnetic", "kind_of_order_is_decided_in_this_method": false}, "notes_on_the_results": {"notes": ["Of the 8.98 that the ions add to the mean permittivity, 1.97 comes from the vibration at 353 cm⁻¹ (kinetic energy 69% O and 28% Ti), 1.36 from that at 319 cm⁻¹ (58% O and 40% Ti) and 1.34 from that at 340 cm⁻¹ (63% O and 33% Ti). The lowest vibration that adds 0.1 or more is at 101 cm⁻¹ (76% O and 13% Mn), and adds 0.11. The polar vibrations' mean frequency, weighted by what each adds and taken over inverse squares, is 270 cm⁻¹.", "The lowest optical vibration's kinetic energy is 99% O, and the highest one's 67% O and 33% P.", "The structure's symmetry forbids piezoelectricity.", "For comparison, the crystal was relaxed again and calculated wholly in PBEsol, with a U of 3.9 eV on Mn. Its volume there is 0.2% larger. That gives a mean electronic permittivity of 3.91 and a static one of 13.9, with the lowest vibration at 73 cm⁻¹. That relaxation, and any run in PBEsol with phonons or Berry phases, count in this record's times, but not in its values.", "The remaining notes are on the crystal's structure and ground state.", "The magnetic order is undecided, since the lowest states are too close to rank with confidence. The spins lie 8.6 Å or more apart and hardly couple, so they would be paramagnetic at all but the lowest temperatures.", "The gap depends on the order: in r²SCAN+U and on the same k-points, another state, with opposed spins and no net moment, has a gap that is 0.08 eV wider."]}, "run_times": {"this_property": ["r²SCAN+U finite-difference Γ-point phonons with their ground state (35 atoms, 3×3×3 k-mesh, spin-polarised): 18 min on 16 vCPUs (AMD EPYC).", "r²SCAN+U single point with Berry-phase polarisation, 36 runs (35 atoms, 3×3×3 k-mesh, spin-polarised): 60 s to 2.8 min each on 16 vCPUs (AMD EPYC), summing to 81 min.", "HSE06 single point (35 atoms, 9 k-points, spin-polarised): 38 s on 16 vCPUs (AMD EPYC).", "HSE06 DFPT permittivity and Born charges with their ground state (35 atoms, 9 k-points, spin-polarised): 11 min on 32 vCPUs (AMD EPYC).", "PBEsol+U single point (35 atoms, 3×3×3 k-mesh, spin-polarised): 11 s on 4 vCPUs (AMD EPYC).", "PBEsol+U single point (35 atoms, 98 k-points, spin-polarised): 20 s on 16 vCPUs (AMD EPYC).", "PBEsol+U relaxation (35 atoms, 3×3×3 k-mesh, spin-polarised, 6 steps): 18 s on 16 vCPUs (AMD EPYC).", "PBEsol+U single point with band energies, 2 runs (35 atoms, 98 k-points, spin-polarised): 18 s (bands at 11 k-points) and 33 s (bands at 45 k-points) on 16 vCPUs (AMD EPYC).", "PBEsol+U DFPT Γ-point phonons, permittivity and Born charges with their ground state (35 atoms, 50 k-points, 144-point k-mesh for the field's response in a reduced basis, spin-polarised): 49 min on 16 vCPUs (AMD EPYC).", "Together these used 46 vCPU-hours."]}}